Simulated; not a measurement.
{"formula": "Er4Os7Ge6", "space_group": "Im-3m", "property": "Mössbauer parameters", "of": {"nucleus": "189Os"}, "method": {"name": "r²SCAN", "program": "our DFT code", "known_error": "These runs use's own PAW data, which differ from the ground state's."}, "notes": ["The parameters are for atoms at rest. Velocities are for the γ ray of 36.2 keV. The coupling is eQVzz, for the ground level's tabulated quadrupole moment Q of +860 mb (Stone, IAEA, INDC(NDS)-0833, 2021). A site's number counts its element's sites in the structure's order.", "The isomer shift is against a source of ¹⁸⁹Ir, from the density at the nucleus by a straight line that is fitted to the measured shifts of 5 sites. So few sites, none of them in an alloy, make the known error itself unsure, and three of them are complex ions, which we calculated in salts of our own choice. We haven't compared this nucleus's calculated couplings with measured ones. Any hyperfine field from the 4f moments of Er is left out.", "Spin–orbit coupling is left out, which can move the gradients at and beside Os. In our tests it moved some heavy elements' by next to nothing, and Bi's in Bi₂Se₃ by over half.", "The remaining notes are on the crystal's structure and ground state.", "Er is calculated as trivalent, with its 4f electrons held in the core, so their moment and levels are left out. Its PAW file is pslibrary's, regenerated with an added f projector that was set by agreement with VASP.", "The ground state's values with spin–orbit coupling are our DFT code's without it, plus the changes that VASP finds in r²SCAN, since our DFT code can't add it with our PAW files that hold 4f electrons in the core."], "caution": "The crystal's structure or ground state is in some doubt; see the notes after the results.", "values": {"sites": {"Os1": {"isomer_shift_mm_per_s": 0.83, "quadrupole_coupling_mm_per_s": 0}, "Os2": {"isomer_shift_mm_per_s": -0.05, "quadrupole_coupling_mm_per_s": -0.67, "Vzz_1e21_V_per_m2": -0.94, "asymmetry": 0, "Vzz_axis": "along ⟨100⟩"}}, "mean_isomer_shift_mm_per_s": 0.08}, "structure": {"cell": {"a": 8.288}, "sites": [["Er", "8c", 0.25, 0.25, 0.25], ["Os", "2a", 0, 0, 0], ["Os", "12d", 0.25, 0, 0.5], ["Ge", "12e", 0.3115, 0, 0]], "relaxed_in": "r²SCAN", "starting_structure": "a calculated one from the Materials Project"}, "ground_state": {"method": "r²SCAN", "program": "our DFT code", "energy_above_hull_meV_per_atom": 16, "magnetic_order_without_4f_moments": "none"}, "notes_on_the_results": {"notes": ["At Os2, a coarser mesh of k-points changes the quadrupole coupling by 0.08 mm/s.", "By Löwdin's projections in our DFT code, Os1's d orbitals hold 7.20 electrons; Os2's d orbitals hold 7.08 electrons, and dxy + dx²−y² − (dxz + dyz)/2 − dz² is +0.29, with z along the axis of Vzz. These counts move charge from anions to cations, so they compare only between sites with like neighbours, and to about 0.03 electron. A positive imbalance makes Vzz more positive, but uneven p orbitals, which aren't counted, often outweigh it.", "The remaining notes are on the crystal's structure and ground state.", "Spin–orbit coupling takes the ground state's density of states at the Fermi level from 0.88 to 0.68 per eV per atom. So large a change may come from a sharp peak, and is then unreliable."]}, "run_times": {"this_property": ["Our DFT code, r²SCAN single point with electric field gradients (17 atoms, 9×9×9 k-mesh): 23 s on 4 vCPUs (Intel Xeon).", "Our DFT code, r²SCAN single point with electric field gradients on a coarser k-mesh as a check (17 atoms, 7×7×7 k-mesh): 29 s on 4 vCPUs (Intel Xeon).", "Our DFT code, r²SCAN single point (17 atoms, 7×7×7 k-mesh): 30 s on 4 vCPUs (AMD EPYC).", "Together these used 5.5 vCPU-minutes."]}}